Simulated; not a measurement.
{"formula": "ZnIn2Ga9", "space_group": "P4/mmm", "property": "orbital make-up of the electronic states", "method": {"name": "r²SCAN, with Löwdin's projections of the states", "program": "our DFT code", "known_error": "In our tests on 61 crystals, our DFT code and VASP agreed within 0.05 eV on a centre and 1 point on a share nine times in ten, but another choice of orbitals often changes a share by 10 to 60% of itself, and typically moves a centre by 0.1 eV, or by 0.3 for an early metal's d and 0.7 for a metal's p."}, "notes": ["Our DFT code projects the states on free atoms' orbitals, made orthogonal by Löwdin's method, and our own script averages over energy, so counts and shares are approximate.", "A shell's centre is the mean energy of the middle 80% of its filled states, over all its element's atoms, and its marks are the means around their 10% and 90% points. Its count includes its share of the bonds, so a formally empty shell has one too.", "In our tests against measurement (in arXiv:1505.05245 and arXiv:2007.11150), r²SCAN put the d states of Zn and Cd 1.6 to 3.2 eV too high.", "Energies are from the Fermi level, and states are counted down to −17 eV. A shell may have gaps between its marks, so its centre is a mean and needn't be a level. Weight in a distant band can pull a mark far out, and the centre too.", "Densities of states are of both spins, and are converged to about 5%, except beside narrow peaks and in dips. Those at the Fermi level are averaged over about 0.1 eV, so beside a steep edge they take in its tail.", "The rest of the states lies in shells that aren't named, such as most elements' outer s, or in no orbital, as between the atoms. Most metals' empty p shells aren't projected on, so their neighbours' counts and shares take in part of that weight.", "These states are calculated without spin–orbit coupling, which would split In 5p."], "caution": "The crystal's structure or ground state is in some doubt; see the notes after the results.", "structure": {"cell": {"a": 3.836, "c": 15.88}, "sites": [["Zn", "1a", 0, 0, 0], ["In", "2g", 0, 0, 0.2925], ["Ga", "1c", 0.5, 0.5, 0], ["Ga", "2e", 0, 0.5, 0.5], ["Ga", "2h", 0.5, 0.5, 0.3709], ["Ga", "4i", 0, 0.5, 0.1382]], "relaxed_in": "r²SCAN", "starting_structure": "a calculated one from the Alexandria database"}, "values": {"filled_shells": {"Zn 3d": {"electrons_per_atom": 9.9, "centre_eV": -7.89, "lower_mark_eV": -8.2, "upper_mark_eV": -7.4}, "In 5s": {"electrons_per_atom": 1.2, "centre_eV": -4.45, "lower_mark_eV": -8.4, "upper_mark_eV": -1.1}, "In 5p": {"electrons_per_atom": 1.6, "centre_eV": -3.82, "lower_mark_eV": -8.8, "upper_mark_eV": -0.5}, "Ga 4s": {"electrons_per_atom": 1.2, "centre_eV": -5.63, "lower_mark_eV": -10.1, "upper_mark_eV": -1.4}, "Ga 4p": {"electrons_per_atom": 2.0, "centre_eV": -4.05, "lower_mark_eV": -9.1, "upper_mark_eV": -0.6}}, "states_at_the_fermi_level_per_eV_per_atom": 0.39, "mean_states_per_eV_per_atom_in_ranges_from_the_fermi_level": {"−1.5 to 0 eV": 0.37, "−0.3 to 0 eV": 0.39, "0 to 0.3 eV": 0.38, "0 to 1.5 eV": 0.38}, "shares_at_the_fermi_level_percent": {"Ga 4p": 60, "Ga 4s": 17, "In 5p": 12, "In 5s": 5, "the rest": 5}, "states_at_the_fermi_level_per_eV_per_atom_of_its_element": {"Zn 3d": 0.014, "In 5s": 0.11, "In 5p": 0.28, "Ga 4s": 0.092, "Ga 4p": 0.32}}, "ground_state": {"method": "r²SCAN", "program": "our DFT code", "energy_above_hull_meV_per_atom": 119, "magnetic_order": "none"}, "notes_on_the_results": {"notes": ["Within 1.5 eV of the Fermi level the density of states, per eV and atom and averaged over about 0.1 eV, is highest (0.41) at +0.50 eV. Within 1.5 eV of the Fermi level it is lowest (0.35) at +0.90 eV.", "The remaining notes are on the crystal's structure and ground state.", "The crystal's relaxation moved far from the starting structure."]}, "run_times": {"this_property": ["Our DFT code, r²SCAN single point with density of states (12 atoms, 243 k-points, 1,445-point k-mesh for the density of states): 21 s on 16 vCPUs (AMD EPYC)."]}}